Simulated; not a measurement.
{"formula": "BiCr2SbO8", "space_group": "Cmmm", "property": "relaxed structure and formation energy", "method": {"name": "r²SCAN+U (U = 1 eV on Cr)", "program": "dft", "known_error": "On oxides and halides with a U in our tests, it missed measured formation enthalpies by 0.03 eV per atom and volumes by 1% on average. Its competing phases and elements may have used one too. Put on one zero, their energies agreed within 0.13 meV per atom in nine of ten, but about one magnetic run in fifty ended in another state."}, "notes": ["A learned potential took the relaxation's first steps, and DFT finished it. No distortion of lower symmetry was looked for, except any that an order of spins or orbitals brings, so the crystal may be unstable against one.", "The values with spin–orbit coupling rest on a further run, with no atom moved and the spins started along c. All the others leave it out. In our tests on four compounds of Pb, formation energies lay 0.12 eV per atom below measured enthalpies on average without the coupling, and 0.03 below with it.", "The hull is built from a list of measured and predicted phases of these elements, in the same method. Most of those were relaxed by a learned potential and then loosely by DFT, which in a few left the potential's cell as it was.", "The energies of the metals with a U, and of O₂, F₂ and Cl₂, each have a shift that is fitted to measured formation enthalpies.", "A label such as O1 counts that element's sites, in the structure's order.", "Our list of phases has no other structure of this formula, so none was compared.", "Its gap is called direct or indirect in the zone of the magnetic cell, which is twice as large as the crystal's primitive cell and folds its bands.", "In our tests on oxides, the gap in r²SCAN with a U missed measured ones by 0.5 eV on average, and was about as often too wide as too narrow.", "r²SCAN+U can choose the wrong magnetic order, or give one to a crystal that really has none."], "structure": {"cell": {"a": 6.468, "b": 6.606, "c": 6.329}, "sites": [["Bi", "2a", 0, 0, 0], ["Cr", "4l", 0, 0.5, 0.2571], ["Sb", "2d", 0, 0, 0.5], ["O", "4g", 0.3175, 0, 0], ["O", "4h", 0.305, 0, 0.5], ["O", "8n", 0, 0.1995, 0.2634]], "relaxed_in": "r²SCAN+U (U = 1 eV on Cr)", "before_relaxation": {"source": "a calculated one from the Alexandria database", "space_group": "Cmmm", "cell": {"a": 6.561, "b": 6.724, "c": 6.438}, "sites": [["Bi", "2a", 0, 0, 0], ["Cr", "4l", 0, 0.5, 0.2571], ["Sb", "2d", 0, 0, 0.5], ["O", "4g", 0.319, 0, 0], ["O", "4h", 0.3052, 0, 0.5], ["O", "8n", 0, 0.1987, 0.2641]]}}, "values": {"formation_energy_eV_per_atom": -1.77, "energy_above_hull_meV_per_atom": 77, "band_gap_eV": 0.75, "gap_is_direct": true, "least_direct_gap_eV": 0.75, "density_g_per_cm3": 6.91, "volume_Å3_per_atom": 11.27, "magnetic_order": "antiferromagnetic", "kind_of_order_is_decided_in_this_method": true, "net_moment_μB_per_formula_unit": 0.0, "formation_energy_with_spin_orbit_eV_per_atom": -1.727, "band_gap_with_spin_orbit_eV": 0.78, "dimensions_of_bonding": 3, "is_polar": false, "nearest_neighbours_Å": {"Sb–O": 1.97, "Cr–O": 1.99, "Bi–O": 2.05}, "neighbours": {"Bi": "6 O (2 at 2.05 and 4 at 2.13 Å) [BiO₆ octahedron, angles 77 to 103°]", "Cr": "6 O (4 at 1.99 and 2 at 2.01 Å) [CrO₆ octahedron, angles 72 to 105°]", "Sb": "6 O (2 at 1.97 and 4 at 1.99 Å) [SbO₆ octahedron, angles 83 to 97°]", "O1": "2 Cr at 2.01 Å and 1 Bi at 2.05 Å", "O2": "1 Sb at 1.97 Å and 2 Cr at 1.99 Å", "O3": "1 Cr at 1.99 Å, 1 Sb at 1.99 Å and 1 Bi at 2.13 Å"}, "shortest_distances_of_other_pairs_Å": {"Cr–Cr": 3.07, "Bi–Sb": 3.16, "Cr–Sb": 3.58, "Bi–Cr": 3.62}, "lowest_mixture_of_other_formulas": [{"formula": "CrSbO4", "space_group": "I4_1md", "share_of_atoms": 0.5, "formation_energy_eV_per_atom": -1.996, "structure_is_by_analogy": true}, {"formula": "Bi6Cr2O15", "space_group": "Ccc2", "share_of_atoms": 0.287, "formation_energy_eV_per_atom": -1.566, "structure_is_from": "the Materials Project"}, {"formula": "CrO2", "space_group": "P4_2/mnm", "share_of_atoms": 0.125, "formation_energy_eV_per_atom": -2.077, "structure_is_from": "the Materials Project"}, {"formula": "Bi2Cr4O15", "space_group": "P-1", "share_of_atoms": 0.087, "formation_energy_eV_per_atom": -1.592}], "energy_above_that_mixture_meV_per_atom": 77}, "notes_on_the_results": {"notes": ["Through its 6 O, Bi shares edges with 2 Sb, and corners with 8 Cr. Through its 6 O, Cr shares edges with 2 Cr, and corners with 4 Bi and 4 Sb. Through its 6 O, Sb shares edges with 2 Bi, and corners with 8 Cr.", "The formation energy is relative to rhombohedral Bi, Cr's fitted energy, rhombohedral Sb and O₂'s fitted energy.", "Occupations of the d shells' natural orbitals, out of 1 for each spin, with U = 1 eV on Cr: Cr, majority 0.98, 0.97, 0.96, 0.30, 0.29 and minority 0.23 × 2, 0.10, 0.09, 0.06.", "Spin–orbit coupling changes the gap by at most a third, and on average narrows the direct gaps by under a third of the least one, so the bands are taken not to be inverted by it."]}, "run_times": {"relaxation_and_ground_state": ["The learned potential PET-OMat, first guess at the structure, which DFT may not use (12 atoms): 15 s on 4 vCPUs (AMD EPYC).", "r²SCAN+U single point, 8 runs (12 atoms): from 9 s (192 k-points, light settings) to 20 s (192 k-points, spin-polarised, light settings) on 4 vCPUs (AMD EPYC), summing to 1.9 min.", "r²SCAN+U single point, 15 runs (spin-polarised): from 9 s (24 atoms, 96 k-points, light settings) to 75 s (24 atoms, 384 k-points) on 16 vCPUs, summing to 4.8 min.", "r²SCAN+U search for the lowest filling of the orbitals (12 atoms, 32 k-points, spin-polarised, light settings): 19 s on 4 vCPUs (AMD EPYC).", "r²SCAN+U relaxation, 2 runs (spin-polarised): 17 s (12 atoms, 256 k-points, 6 steps) and 42 s (24 atoms, 80 k-points, 4 steps) on 16 vCPUs (AMD EPYC).", "r²SCAN+U single point with band energies, 4 runs (24 atoms, spin-polarised): from 13 s (54 k-points, bands at 11 k-points) to 69 s (384 k-points, bands at 132 k-points) on 16 vCPUs (AMD EPYC), summing to 2.5 min.", "r²SCAN+U+SOC single point with band energies, 2 runs (24 atoms, 54 k-points): 2.6 min (bands at 11 k-points) and 17 min (with a search for the band edges over many further k-points) on 16 vCPUs (AMD EPYC).", "Together these used 7.6 vCPU-hours."]}}